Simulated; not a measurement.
{"title": "HBr turning OH into H₂O, on amorphous InGaZnO₄ with 6.9 OH per nm², with its Br going to Ga", "sort": "an anion's removal by an acid", "process": "chemical etching, by neutral molecules or atoms in a vacuum, with no ions, light or solvent", "equation": "*Ga + *OH + HBr(g) → *Ga–Br + H₂O(g)", "notation": "A star marks an atom that is bound to the rest of the solid, a dot a dangling bond, and (g) one molecule or atom in the gas.", "surface": "amorphous InGaZnO₄ with 6.9 OH per nm².", "molecules": ["HBr, hydrogen bromide"], "series": [{"series": "A molecule parts over two of the surface's atoms (the proton's relay: none; the surface: amorphous InGaZnO₄ with 6.9 OH per nm²; the atoms to which its halves are drawn: Ga and OH)", "what_changes": "the etchant", "here": "HBr"}, {"series": "A molecule parts over two of the surface's atoms (the etchant: HBr; the proton's relay: none; the atoms to which its halves are drawn: a cation and OH)", "what_changes": "the surface and its site", "here": "amorphous InGaZnO₄ with 6.9 OH per nm²; Ga and OH"}], "method": {"slab": "The slab was cut from a glass that the learned potential PET-MAD-S 1.6 quenched from the melt, and that r²SCAN+rVV10 relaxed to zero stress. Its lower part is held, and carries three split water molecules. That potential placed the water, and annealed the slab, and r²SCAN+rVV10 then chose among several forms. For this record DFT relaxed all but the 49 held atoms of the slab's 105 (Ga₁₂In₁₂Zn₁₂H₁₄O₅₅), in a periodic cell of 10.83 by 10.76 Å at 88° (1.16 nm²) that is 27.5 Å high.", "dft": "Plane-wave PAW DFT, with a cutoff of 540 eV (around which the plane waves fade out), the Γ point alone, Gaussian smearing of 0.01 eV and a dipole correction. Each gas is one molecule in a box, at the same cutoff. Structures were converged on r²SCAN+rVV10's own forces, to 0.03 eV/Å unless a doubt says otherwise, by our optimiser, in which a learned potential only chooses the next point. Each energy is then a single point with a search for lower electronic states, magnetic ones included. The values in HSE06-D3(BJ), rev-vdW-DF2, RPBE and ωB97M-V are such single points on r²SCAN+rVV10's structures, and not those methods' own minima or saddles. RPBE has no dispersion term, so can put a state that dispersion binds, as it does a large adsorbed molecule, far too high.", "search": "Paths were searched with the potential PET-MAD (PET-MAD-S 1.6, learned from r²SCAN without spin), with D3(BJ) added. From 11 choices of reacting atoms it relaxed 226 poses with the bonds half made, tried to climb from 36 of them to saddles, and drove the bonds from 16 other starts, and found 20 paths, repeats included. The choices were of these sorts: over two bonded atoms; over two atoms that aren't bonded. One of the lowest paths was then tried in DFT. A lower path, or another reaction altogether, may exist. Any barrier between the gas and the path's start wasn't searched for in DFT. Beside those counts, a second search from 40 new starts, with another learned potential, offered DFT two further paths. The lowest product was also sought by a second search, from new starts.", "zero_point_terms": "They are harmonic, from the vibrations of 8 atoms at and around the reacting bonds, with all the others held."}, "known_errors": ["This sort of step hasn't been checked against measurements. Where 17 saddles from the same search were set against experiments, mostly for small molecules on silicon and metals, r²SCAN+rVV10's energy from the gas was off by 0.38 eV on average (70% of their mean size), and too low in 16.", "In a random 44 steps with a whole barrier, a harder search from another seed moved that by a mean 0.04 eV (3%), and lowered no highest saddle by over 0.05 eV, but in two it found only a barrier 0.3 or 0.5 eV (5 or 48%) higher. Of eight with a partial or stray path, it lowered one by 1.05 eV (75% of those barriers' mean). Of 11 with no barrier, it gave a saddle in one. ", "Energies are electronic ones, extrapolated to no smearing, with no zero-point, thermal or entropy terms and no spin–orbit coupling. They hold for this slab and coverage, and the slab's size wasn't varied for this case."], "doubts": ["This is one patch of 1.2 nm² of one glass, whose sites differ from each other and from other patches'."], "reacting_bonds": {"mechanism_searched": "The molecule's Br goes to Ga. Its H goes to OH, which leaves as H₂O.", "site_and_mechanism": "over two bonded atoms", "bonds_to_form": ["Ga81–Br106", "O66–H107"], "bonds_to_break": ["Br106–H107"], "bonds_free_to_break_or_stay": ["O66–Ga81"]}, "outcome": "No barrier was found along this path. DFT followed it downhill to the reacted state. It starts 0.26 eV below the reactants apart, with the gas's nearest atom 2.3 Å from one of the surface's. The gas can also stay whole, as the adsorbed complex, and the barrier from that is unknown. The step's largest rise is from the path's end to the products apart.", "values": [{"quantity": "barrier from the path's start to its end", "definition": "No saddle was found, in r²SCAN+rVV10. The other methods didn't test that.", "eV": {"r²SCAN+rVV10": 0.0}}, {"quantity": "largest rise", "definition": "Each method's own largest rise from one state to a later one, between the reactants and the products, among the states that it calculated. In r²SCAN+rVV10 it's from the path's end to the products apart.", "eV": {"r²SCAN+rVV10": 0.71, "HSE06-D3(BJ)": 0.67, "rev-vdW-DF2": 0.64, "RPBE": 0.33, "ωB97M-V": 0.65}, "agreement": "The slab's 4 methods with dispersion span 0.07 eV, or 10% of r²SCAN+rVV10's value.", "zero_point_term_to_add_eV": {"r²SCAN+rVV10": -0.1}}, {"quantity": "adsorption energy", "definition": "The energy of the adsorbed complex less that of the reactants apart. It's negative where the gas binds, before it reacts. Only places near the reacting sites were searched.", "eV": {"r²SCAN+rVV10": -0.47, "HSE06-D3(BJ)": -0.5, "rev-vdW-DF2": -0.42, "RPBE": 0.03, "ωB97M-V": -0.35}, "agreement": "The slab's 4 methods with dispersion agree on the sign, and span 0.15 eV, or 32% of r²SCAN+rVV10's value.", "zero_point_term_to_add_eV": {"r²SCAN+rVV10": 0.04}}, {"quantity": "reaction energy", "definition": "The energy of the products apart less that of the reactants apart. It's negative where the step releases energy. The surface after was relaxed from this path's end, and may not be in its lowest form.", "eV": {"r²SCAN+rVV10": -0.91, "HSE06-D3(BJ)": -1.04, "rev-vdW-DF2": -0.9, "RPBE": -0.92, "ωB97M-V": -0.93}, "agreement": "The slab's 4 methods with dispersion agree on the sign, and span 0.14 eV, or 15% of r²SCAN+rVV10's value. RPBE, without dispersion, has the same sign as r²SCAN+rVV10.", "zero_point_term_to_add_eV": {"r²SCAN+rVV10": 0.06}}, {"quantity": "reaction energy before anything leaves", "definition": "The energy of the path's end less that of the reactants apart.", "eV": {"r²SCAN+rVV10": -1.62, "HSE06-D3(BJ)": -1.71, "rev-vdW-DF2": -1.54, "RPBE": -1.25, "ωB97M-V": -1.58}, "agreement": "The slab's 4 methods with dispersion agree on the sign, and span 0.17 eV, or 10% of r²SCAN+rVV10's value. RPBE, without dispersion, has the same sign as r²SCAN+rVV10.", "zero_point_term_to_add_eV": {"r²SCAN+rVV10": 0.15}}, {"quantity": "desorption energy of what leaves", "definition": "The energy of the products apart less that of the path's end. It includes the surface's relaxation afterwards, and no barrier to it was searched for.", "eV": {"r²SCAN+rVV10": 0.71, "HSE06-D3(BJ)": 0.67, "rev-vdW-DF2": 0.64, "RPBE": 0.33, "ωB97M-V": 0.65}, "agreement": "The slab's 4 methods with dispersion agree on the sign, and span 0.07 eV, or 10% of r²SCAN+rVV10's value. RPBE, without dispersion, has the same sign as r²SCAN+rVV10.", "zero_point_term_to_add_eV": {"r²SCAN+rVV10": -0.1}}], "notes": ["A separate search over sites and conformers found no product of this equation alone that lies more than 0.05 eV below this path's."], "states": {"about": "All of these are r²SCAN+rVV10's, unless a key names another method. An atom's number is its place in the cell, and a bonded neighbour is any atom within about 1.3 times the sum of the covalent radii, which at a saddle can be a mere contact. Energies count from the surface before the step, with any arriving gas far away. Stiff vibrations are the harmonic ones above 1300 cm⁻¹, of the atoms around the reacting bonds alone. A slab's gap and edges are those of the whole thin slab at its k-points, surface states and underside included, so they aren't the material's own. Where a molecule has no bound empty level, its LUMO is a state of its box. The dipole is the whole cell's, and is positive where its positive end is on top.", "in_order": [{"state": "the surface before the step", "is": "a minimum", "lengths_Å": {"O66–Ga81": 1.78}, "stiff_vibrations_per_cm": [3726], "bonded_neighbours_Å": {"O66": "H102 0.97, Ga81 1.78", "Ga81": "O66 1.78, O79 1.85, O67 1.86, O69 1.90"}, "bader_charges_e": {"O66": -1.24, "Ga81": 1.92}, "gap_eV": {"r²SCAN+rVV10": 1.91, "HSE06-D3(BJ)": 3.06}, "band_edges_from_the_vacuum_eV": {"r²SCAN+rVV10": {"highest_filled": -5.87, "lowest_empty": -3.96}, "HSE06-D3(BJ)": {"highest_filled": -6.7, "lowest_empty": -3.64}}, "dipole_e_Å": -0.32}, {"state": "the arriving gas", "is": "a molecule of HBr", "lengths_Å": {"Br106–H107": 1.42}, "stiff_vibrations_per_cm": [2637], "bonded_neighbours_Å": {"Br106": "H107 1.42", "H107": "Br106 1.42"}, "bader_charges_e": {"Br106": -0.13, "H107": 0.13}, "homo_lumo_gap_eV": {"r²SCAN+rVV10": 6.8, "HSE06-D3(BJ)": 7.31}}, {"state": "the adsorbed complex", "is": "a minimum off the path, the lowest that was found with the gas whole, which may lie at another site", "energy_eV": -0.47, "lengths_Å": {"Br106–H107": 1.5, "H107–O82": 1.6, "Br106–H105": 2.39}, "stiff_vibrations_per_cm": [1778, 3730], "bonded_neighbours_Å": {"O82": "H96 0.96, Ga84 2.02, In63 2.17", "H105": "O76 0.97", "Br106": "H107 1.50", "H107": "Br106 1.50"}, "bader_charges_e": {"O82": -1.23, "H105": 0.6, "Br106": -0.34, "H107": 0.31, "sum over the atoms from the gas": -0.04}, "gap_eV": {"r²SCAN+rVV10": 1.93, "HSE06-D3(BJ)": 3.07}, "dipole_e_Å": -0.49}, {"state": "the path's start", "is": "no minimum, but the point from which DFT's free relaxation began, as the potential's search placed it", "energy_eV": -0.26, "lengths_Å": {"Ga81–Br106": 4.53, "O66–H107": 2.34, "Br106–H107": 1.43, "O66–Ga81": 1.79}}, {"state": "the path's end", "is": "a minimum", "energy_eV": -1.62, "lengths_Å": {"Ga81–Br106": 2.3, "O66–H107": 0.96, "Br106–H107": 3.21, "O66–Ga81": 3.81}, "stiff_vibrations_per_cm": [1654, 3392, 3850], "bonded_neighbours_Å": {"O66": "H107 0.96, H102 0.98", "Ga81": "O67 1.83, O79 1.85, O69 1.88, Br106 2.30", "Br106": "Ga81 2.30", "H107": "O66 0.96"}, "bader_charges_e": {"O66": -1.22, "Ga81": 1.79, "Br106": -0.56, "H107": 0.58}, "gap_eV": {"r²SCAN+rVV10": 1.88, "HSE06-D3(BJ)": 3.02}, "dipole_e_Å": -0.51}, {"state": "the surface after the step", "is": "a minimum", "lengths_Å": {"Ga81–Br106": 2.29}, "bonded_neighbours_Å": {"Ga81": "O67 1.83, O79 1.86, O69 1.88, Br106 2.29", "Br106": "Ga81 2.29"}, "bader_charges_e": {"Ga81": 1.79, "Br106": -0.56}, "gap_eV": {"r²SCAN+rVV10": 1.87, "HSE06-D3(BJ)": 3.01}, "band_edges_from_the_vacuum_eV": {"r²SCAN+rVV10": {"highest_filled": -5.99, "lowest_empty": -4.12}, "HSE06-D3(BJ)": {"highest_filled": -6.81, "lowest_empty": -3.8}}, "dipole_e_Å": -0.43}, {"state": "the leaving gas", "is": "a molecule of H₂O", "lengths_Å": {"O66–H107": 0.96}, "stiff_vibrations_per_cm": [1642, 3810, 3912], "bonded_neighbours_Å": {"O66": "H107 0.96, H102 0.96", "H107": "O66 0.96"}, "bader_charges_e": {"O66": -1.14, "H107": 0.57}, "homo_lumo_gap_eV": {"r²SCAN+rVV10": 7.22, "HSE06-D3(BJ)": 7.97}}]}, "structures": {"about": "Positions in Å of the reacting groups and the atoms that hold them, with the vacuum along +z. The minima and saddles are r²SCAN+rVV10's. The slab is periodic in its plane, so two bonded atoms may be printed a cell apart.", "the path's start": "O66 7.24 6.22 17.87; O67 8.36 7.88 15.52; O69 10.35 6.68 16.97; O79 9.10 4.91 15.65; Ga81 8.51 6.39 16.62; H102 6.70 7.03 17.86; Br106 8.47 4.35 20.66; H107 7.72 5.36 19.99", "the path's end": "O66 7.81 9.28 18.90; O67 8.30 7.97 15.68; O69 10.32 6.67 16.96; O79 9.13 4.98 15.48; Ga81 8.51 6.37 16.54; H102 7.01 9.28 18.34; Br106 6.83 5.71 17.95; H107 7.81 8.43 19.35"}, "run_times": ["search for the step's paths with the learned potential PET-MAD and D3(BJ) (107 atoms): 4,842 s on 16 vCPUs (AMD EPYC).", "starts for a second search with the learned potential PET-MAD and D3(BJ) (107 atoms): 393 s on 8 vCPUs (AMD EPYC).", "searches for saddles and their ends with a learned potential, and not DFT (107 atoms): 151 s on one shared H100.", "single points on a second search's paths with the learned potential PET-MAD and D3(BJ) (107 atoms): 184 s on 4 vCPUs (AMD EPYC).", "r²SCAN+rVV10 relaxation, with the learned potential PET-MAD choosing the steps, 10 runs (104 to 107 atoms): 41 to 70 s each on 16 vCPUs (AMD EPYC).", "r²SCAN+rVV10 single point, with a search for lower electronic states, 12 runs (104 to 107 atoms): 54 to 302 s each on 16 vCPUs (AMD EPYC, Intel Xeon).", "r²SCAN+rVV10 relaxation of a molecule in the DFT code, with the learned potential PET-MAD choosing the steps, 2 runs (2 to 3 atoms): 13 to 26 s each on 8 vCPUs (AMD EPYC).", "r²SCAN+rVV10 single point of a molecule in the DFT code, with a search for lower electronic states, 2 runs (2 to 3 atoms): 16 to 23 s each on 8 vCPUs (AMD EPYC).", "r²SCAN+rVV10 search for saddles and their ends in the DFT code, with the learned potential PET-MAD choosing the steps (107 atoms): 412 s on 16 vCPUs (AMD EPYC).", "search for the lowest product with the learned potential PET-MAD and D3(BJ) (107 atoms): 498 s on 16 vCPUs (AMD EPYC).", "first guesses at the step's saddles with the learned potential PET-MAD and D3(BJ) (107 atoms): 388 s on 16 vCPUs (AMD EPYC).", "relaxations with a learned potential, and not DFT (104 atoms): 15 s on one shared H100.", "checks of the proposed structures with the learned potential PET-MAD and D3(BJ) (107 atoms): 33 s on 8 vCPUs (AMD EPYC).", "relaxations with the learned potential PET-MAD and D3(BJ) (104 atoms): 95 s on 8 vCPUs (AMD EPYC).", "rev-vdW-DF2 single point of a molecule in the DFT code, with a search for lower electronic states, 2 runs (2 to 3 atoms): 11 to 20 s each on 8 vCPUs (AMD EPYC).", "RPBE single point of a molecule in the DFT code, with a search for lower electronic states, 2 runs (2 to 3 atoms): 6 to 12 s each on 8 vCPUs (AMD EPYC).", "HSE06-D3(BJ) single point of a molecule in the DFT code, with a search for lower electronic states, 2 runs (2 to 3 atoms): 13 to 19 s each on 8 vCPUs (AMD EPYC).", "ωB97M-V single point of a molecule in the DFT code, with a search for lower electronic states, 2 runs (2 to 3 atoms): 33 to 59 s each on 8 vCPUs (AMD EPYC).", "rev-vdW-DF2 single point, with a search for lower electronic states (105 atoms): 46 s on 16 vCPUs (AMD EPYC).", "RPBE single point, with a search for lower electronic states (105 atoms): 43 s on 16 vCPUs (AMD EPYC).", "HSE06-D3(BJ) single point, with a search for lower electronic states (105 atoms): 13 s on one H200.", "ωB97M-V single point, with a search for lower electronic states (105 atoms): 23 s on one H200.", "rev-vdW-DF2 single points on 3 structures in the DFT code, with a search for lower electronic states (107 atoms): 165 s on 16 vCPUs (AMD EPYC).", "RPBE single points on 3 structures in the DFT code, with a search for lower electronic states (107 atoms): 138 s on 16 vCPUs (AMD EPYC).", "HSE06-D3(BJ) single points on 3 structures in the DFT code, with a search for lower electronic states (107 atoms): 51 s on one H200.", "ωB97M-V single points on 3 structures in the DFT code, with a search for lower electronic states (107 atoms): 106 s on one H200.", "r²SCAN+rVV10 force constants by finite differences in the DFT code, 4 runs (104 to 107 atoms): 311 to 824 s each on 16 vCPUs (AMD EPYC, Intel Xeon).", "r²SCAN+rVV10 force constants by finite differences in the DFT code, 2 runs (2 to 3 atoms): 20 to 62 s each on 8 vCPUs (AMD EPYC)."]}